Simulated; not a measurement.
{"formula": "LiPd2O4", "space_group": "Imma", "property": "magnetic ground state among collinear orders", "method": {"name": "r²SCAN", "program": "dft", "known_error": "On insulators without a U in our tests, it told rightly whether a magnet has a net moment or is an antiferromagnet in 124 of 135, missed measured ordered moments by 0.4 μB on average, and gave an order to 9 of 22 that really have none. Its competing phases and elements may have used any of our builds. Put on one zero, their energies agreed within 0.13 meV per atom in nine of ten, but about one magnetic run in fifty ended in another state."}, "notes": ["The moments are spins alone, and a site's is that within a sphere whose radius is about 0.4 of its atom's shortest bond.", "A label such as Pd2 counts that element's sites, in the structure's order."], "caution": "Some of these results are doubtful; see the notes after them.", "structure": {"cell": {"a": 5.935, "b": 5.987, "c": 8.995}, "sites": [["Li", "4e", 0, 0.25, 0.6398], ["Pd", "4a", 0, 0, 0], ["Pd", "4c", 0.25, 0.25, 0.25], ["O", "8h", 0, 0.0228, 0.2224], ["O", "8i", 0.2255, 0.25, 0.9954]], "relaxed_in": "r²SCAN", "starting_structure": "a calculated one from the Alexandria database"}, "values": {"magnetic_order": "antiferromagnetic", "kind_of_order_is_decided_in_this_method": true, "net_moment_μB_per_formula_unit": 0.0, "site_moments_μB": {"Pd2": [0.52, -0.52], "O1": [0.03, -0.03], "O2": [0.18, -0.18]}, "list_of_orders": [{"order": "the ground state's order (spins opposed in none of the Pd2–Pd2 pairs at 2.97 Å, all at 5.40 Å and none at 5.99 Å)", "energy_meV_per_magnetic_atom": -12.7}, {"order": "spins opposed in all of the Pd2–Pd2 pairs at 2.97 Å, none at 5.40 Å and none at 5.99 Å", "energy_meV_per_magnetic_atom": -9.2}, {"order": "spins opposed in none of the Pd2–Pd2 pairs at 2.97 Å, half at 5.40 Å and all at 5.99 Å", "energy_meV_per_magnetic_atom": -6.6}, {"order": "spins opposed in half of the Pd2–Pd2 pairs at 2.97 Å, half at 5.40 Å and none at 5.99 Å", "energy_meV_per_magnetic_atom": -5.0}, {"order": "parallel spins", "energy_meV_per_magnetic_atom": 0}]}, "ground_state": {"method": "r²SCAN", "program": "dft", "energy_above_hull_meV_per_atom": 37}, "notes_on_the_results": {"notes": ["By their coarse meshes of k-points, the list's energies can be several meV off.", "Spins are parallel out to 2.97 Å, and opposed in all of the Pd2–Pd2 pairs at 5.40 Å and in none at 5.93 Å. The spins form alternating (001) layers, 4.5 Å apart.", "This is the lowest state found from nine collinear starts. The list's distances and energies, per magnetic atom, are from rougher runs with fewer k-points, on the structure relaxed from parallel spins. With the full k-points, and relaxed only where that promised a gain, this state lies 12.7 meV per magnetic atom below parallel spins. Relaxing this order promised next to no gain, so its structure is the one to which the parallel start relaxed. The list leaves out further states, from −4.9 up. The atoms that count as magnetic here are half of the Pd.", "Without a U, the gap in r²SCAN of a compound with moments on an open d shell can be several times too narrow."]}}